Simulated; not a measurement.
{"series": "Ions by the loss of Cl from MCl3(NiPr2), in the gas", "what_changes": "the central atom, M", "about": "These values are gathered from the members' own records, and the series may have further members that aren't given here. A pair of members is compared in the methods that have both. The methods disagree on it if two put it in opposite orders, each by more than any stated margin, and it's otherwise too close to tell if one is within that margin. Signs are counted likewise. A percentage is null where the mean size is within the margin. Agreement between methods doesn't show that they're right.", "quantities": [{"quantity": "the threshold at 0 K of dissociative attachment, with the electron on what is lost, in eV", "methods_and_checks": ["A threshold is the least energy that an electron has to bring for the parts at rest, with no barrier or resonance calculated, and a negative one means that the step gives out energy. Single points in PySCF, in a triple-zeta basis with diffuse functions (quadruple zeta for CCSD(T)), on ωB97X-D3(BJ) structures, with a shared spin–orbit shift and, unless the value is vertical, zero-point energy. A member may never have been made. Each ion has the lowest form that any start reached. Other isomers weren't searched for, and may lie lower. Thresholds of attachment aren't checked against measurements."], "members": [{"member": "e⁻ + ZrCl3(NiPr2) → ZrCl2(NiPr2) + Cl⁻", "ωB97M-V": 1.52, "PBE0-D3(BJ)": 1.54, "r²SCAN-D4": 1.54, "B2GP-PLYP-D3(BJ)": 1.67}, {"member": "e⁻ + HfCl3(NiPr2) → HfCl2(NiPr2) + Cl⁻", "ωB97M-V": 1.83, "PBE0-D3(BJ)": 1.81, "r²SCAN-D4": 1.81, "B2GP-PLYP-D3(BJ)": 1.94}, {"member": "e⁻ + VCl3(NiPr2) → VCl2(NiPr2) + Cl⁻", "note": "VCl2(NiPr2) has 1 further V–C contact at a bonding distance (2.59 Å). In the reference determinant of B2GP-PLYP-D3(BJ), VCl3(NiPr2) is a mixture of spins (⟨S²⟩ is 1.44, against 0.75 for a pure doublet), which makes B2GP-PLYP-D3(BJ) less sure.", "ωB97M-V": -0.49, "PBE0-D3(BJ)": -0.24, "r²SCAN-D4": 0.12, "B2GP-PLYP-D3(BJ)": -0.82}, {"member": "e⁻ + SiCl3(NiPr2) → SiCl2(NiPr2) + Cl⁻", "ωB97M-V": 1.26, "PBE0-D3(BJ)": 1.12, "r²SCAN-D4": 1.04, "B2GP-PLYP-D3(BJ)": 1.19}, {"member": "e⁻ + GeCl3(NiPr2) → GeCl2(NiPr2) + Cl⁻", "ωB97M-V": 0.22, "PBE0-D3(BJ)": 0.18, "r²SCAN-D4": 0.06, "B2GP-PLYP-D3(BJ)": 0.25}, {"member": "e⁻ + SnCl3(NiPr2) → SnCl2(NiPr2) + Cl⁻", "ωB97M-V": -0.23, "PBE0-D3(BJ)": -0.3, "r²SCAN-D4": -0.44, "B2GP-PLYP-D3(BJ)": -0.25}], "agreement": {"margin": 0.05, "all methods": {"on_each_member's_sign": {"agree": 5, "disagree": 1}, "on_each_pair's_order": {"agree": 13, "disagree": 2}}, "PBE0-D3(BJ) against ωB97M-V": {"on_each_member's_sign": {"agree": 6, "disagree": 0}, "on_each_pair's_order": {"agree": 14, "disagree": 1}, "mean_difference": 0.0, "mean_absolute_difference_as_percent_of_the_mean_size": 9.7, "mean_absolute_difference_in_changes_between_members_as_percent_of_their_mean_size": 12.5}, "r²SCAN-D4 against ωB97M-V": {"on_each_member's_sign": {"agree": 5, "disagree": 1}, "on_each_pair's_order": {"agree": 13, "disagree": 2}, "mean_difference": 0.00333, "mean_absolute_difference_as_percent_of_the_mean_size": 22.3, "mean_absolute_difference_in_changes_between_members_as_percent_of_their_mean_size": 27.8}, "B2GP-PLYP-D3(BJ) against ωB97M-V": {"on_each_member's_sign": {"agree": 6, "disagree": 0}, "on_each_pair's_order": {"agree": 15, "disagree": 0}, "mean_difference": -0.0217, "mean_absolute_difference_as_percent_of_the_mean_size": 12.8, "mean_absolute_difference_in_changes_between_members_as_percent_of_their_mean_size": 16.7}}}, {"quantity": "the threshold at 0 K of dissociative ionisation, in eV", "methods_and_checks": ["A threshold is the least energy that an electron has to bring for the parts at rest, with no barrier or resonance calculated, and a negative one means that the step gives out energy. Single points in PySCF, in a triple-zeta basis with diffuse functions (quadruple zeta for CCSD(T)), on ωB97X-D3(BJ) structures, with a shared spin–orbit shift and, unless the value is vertical, zero-point energy. A member may never have been made. Each ion has the lowest form that any start reached. Other isomers weren't searched for, and may lie lower. The check that follows covers only the members that are marked as within it. On 16 measured thresholds of dissociative ionisation (of halomethanes, three hydrides and three carbonyls), ωB97M-V is off by a mean of 0.25 eV (2.1%), which passes the limit of 3% that was set beforehand, as do its trends."], "members": [{"member": "e⁻ + ZrCl3(NiPr2) → ZrCl2(NiPr2)⁺ (rearranged) + Cl + 2 e⁻", "note": "ZrCl2(NiPr2)⁺ has 1 new Zr–C contact at a bonding distance (2.45 Å) and 1 new Zr–H contact at a bonding distance (2.36 Å). So this value isn't comparable with an intact ion's.", "ωB97M-V": 11.39, "PBE0-D3(BJ)": 11.28, "r²SCAN-D4": 11.35, "B2GP-PLYP-D3(BJ)": 11.38}, {"member": "e⁻ + HfCl3(NiPr2) → HfCl2(NiPr2)⁺ (rearranged) + Cl + 2 e⁻", "note": "HfCl2(NiPr2)⁺ has 1 new Hf–C contact at a bonding distance (2.42 Å) and 2 new Hf–H contacts at a bonding distance (2.34, 2.35 Å). So this value isn't comparable with an intact ion's.", "ωB97M-V": 11.5, "PBE0-D3(BJ)": 11.39, "r²SCAN-D4": 11.48, "B2GP-PLYP-D3(BJ)": 11.49}, {"member": "e⁻ + VCl3(NiPr2) → VCl2(NiPr2)⁺ + Cl + 2 e⁻", "note": "The methods disagree on the spin of VCl2(NiPr2)⁺: the quartet is lower in B2GP-PLYP-D3(BJ), by up to 0.03 eV. The relaxed VCl2(NiPr2)⁺ is taken as the doublet in every method. In the reference determinant of B2GP-PLYP-D3(BJ), VCl3(NiPr2) is a mixture of spins (⟨S²⟩ is 1.44, against 0.75 for a pure doublet), which makes B2GP-PLYP-D3(BJ) less sure. Its own record has more doubts.", "ωB97M-V": 10.98, "PBE0-D3(BJ)": 10.9, "r²SCAN-D4": 10.97, "B2GP-PLYP-D3(BJ)": 11.11}, {"member": "e⁻ + SiCl3(NiPr2) → SiCl2(NiPr2)⁺ + Cl + 2 e⁻", "ωB97M-V": 11.14, "PBE0-D3(BJ)": 11.08, "r²SCAN-D4": 11.08, "B2GP-PLYP-D3(BJ)": 11.0}, {"member": "e⁻ + GeCl3(NiPr2) → GeCl2(NiPr2)⁺ + Cl + 2 e⁻", "ωB97M-V": 10.88, "PBE0-D3(BJ)": 10.79, "r²SCAN-D4": 10.79, "B2GP-PLYP-D3(BJ)": 10.74}, {"member": "e⁻ + SnCl3(NiPr2) → SnCl2(NiPr2)⁺ (as loosely held pieces) + Cl + 2 e⁻", "note": "SnCl2(NiPr2)⁺ has 1 stretched or broken Sn–N bond (5.15 Å), 1 stretched or broken C–C bond (2.38 Å) and 1 new C–N contact at a bonding distance (1.47 Å). Without the long bonds, its pieces are SnCl2 (Hirshfeld charge +0.12) and C6H14N (Hirshfeld charge +0.88). So this value isn't comparable with an intact ion's.", "ωB97M-V": 8.97, "PBE0-D3(BJ)": 8.93, "r²SCAN-D4": 8.98, "B2GP-PLYP-D3(BJ)": 8.86}], "agreement": {"margin": 0.05, "all methods": {"on_each_member's_sign": {"agree": 6, "disagree": 0}, "on_each_pair's_order": {"agree": 14, "disagree": 1}}, "PBE0-D3(BJ) against ωB97M-V": {"on_each_member's_sign": {"agree": 6, "disagree": 0}, "on_each_pair's_order": {"agree": 15, "disagree": 0}, "mean_difference": -0.0817, "mean_absolute_difference_as_percent_of_the_mean_size": 0.8, "mean_absolute_difference_in_changes_between_members_as_percent_of_their_mean_size": 3.6}, "r²SCAN-D4 against ωB97M-V": {"on_each_member's_sign": {"agree": 6, "disagree": 0}, "on_each_pair's_order": {"agree": 15, "disagree": 0}, "mean_difference": -0.035, "mean_absolute_difference_as_percent_of_the_mean_size": 0.4, "mean_absolute_difference_in_changes_between_members_as_percent_of_their_mean_size": 4.7}, "B2GP-PLYP-D3(BJ) against ωB97M-V": {"on_each_member's_sign": {"agree": 6, "disagree": 0}, "on_each_pair's_order": {"agree": 14, "disagree": 1}, "mean_difference": -0.0467, "mean_absolute_difference_as_percent_of_the_mean_size": 0.8, "mean_absolute_difference_in_changes_between_members_as_percent_of_their_mean_size": 12.8}}}, {"quantity": "the threshold at 0 K of dissociative attachment, with the electron on what remains, in eV", "methods_and_checks": ["A threshold is the least energy that an electron has to bring for the parts at rest, with no barrier or resonance calculated, and a negative one means that the step gives out energy. Single points in PySCF, in a triple-zeta basis with diffuse functions (quadruple zeta for CCSD(T)), on ωB97X-D3(BJ) structures, with a shared spin–orbit shift and, unless the value is vertical, zero-point energy. A member may never have been made. Each ion has the lowest form that any start reached. Other isomers weren't searched for, and may lie lower. Thresholds of attachment aren't checked against measurements."], "members": [{"member": "e⁻ + ZrCl3(NiPr2) → ZrCl2(NiPr2)⁻ + Cl", "ωB97M-V": 4.28, "PBE0-D3(BJ)": 4.42, "r²SCAN-D4": 4.51, "B2GP-PLYP-D3(BJ)": 4.42}, {"member": "e⁻ + HfCl3(NiPr2) → HfCl2(NiPr2)⁻ + Cl", "ωB97M-V": 4.6, "PBE0-D3(BJ)": 4.65, "r²SCAN-D4": 4.76, "B2GP-PLYP-D3(BJ)": 4.64}, {"member": "e⁻ + VCl3(NiPr2) → VCl2(NiPr2)⁻ + Cl", "note": "In the reference determinant of B2GP-PLYP-D3(BJ), VCl3(NiPr2) is a mixture of spins (⟨S²⟩ is 1.44, against 0.75 for a pure doublet), which makes B2GP-PLYP-D3(BJ) less sure.", "ωB97M-V": 1.28, "PBE0-D3(BJ)": 1.58, "r²SCAN-D4": 2.19, "B2GP-PLYP-D3(BJ)": 1.09}, {"member": "e⁻ + SiCl3(NiPr2) → SiCl2(NiPr2)⁻ + Cl", "ωB97M-V": 2.42, "PBE0-D3(BJ)": 2.47, "r²SCAN-D4": 2.51, "B2GP-PLYP-D3(BJ)": 2.46}, {"member": "e⁻ + GeCl3(NiPr2) → GeCl2(NiPr2)⁻ + Cl", "ωB97M-V": 0.71, "PBE0-D3(BJ)": 0.81, "r²SCAN-D4": 0.77, "B2GP-PLYP-D3(BJ)": 0.79}, {"member": "e⁻ + SnCl3(NiPr2) → SnCl2(NiPr2)⁻ + Cl", "ωB97M-V": 0.24, "PBE0-D3(BJ)": 0.29, "r²SCAN-D4": 0.26, "B2GP-PLYP-D3(BJ)": 0.17}], "agreement": {"margin": 0.05, "all methods": {"on_each_member's_sign": {"agree": 6, "disagree": 0}, "on_each_pair's_order": {"agree": 15, "disagree": 0}}, "PBE0-D3(BJ) against ωB97M-V": {"on_each_member's_sign": {"agree": 6, "disagree": 0}, "on_each_pair's_order": {"agree": 15, "disagree": 0}, "mean_difference": 0.115, "mean_absolute_difference_as_percent_of_the_mean_size": 5.1, "mean_absolute_difference_in_changes_between_members_as_percent_of_their_mean_size": 4.7}, "r²SCAN-D4 against ωB97M-V": {"on_each_member's_sign": {"agree": 6, "disagree": 0}, "on_each_pair's_order": {"agree": 15, "disagree": 0}, "mean_difference": 0.245, "mean_absolute_difference_as_percent_of_the_mean_size": 10.9, "mean_absolute_difference_in_changes_between_members_as_percent_of_their_mean_size": 14.9}, "B2GP-PLYP-D3(BJ) against ωB97M-V": {"on_each_member's_sign": {"agree": 6, "disagree": 0}, "on_each_pair's_order": {"agree": 15, "disagree": 0}, "mean_difference": 0.00667, "mean_absolute_difference_as_percent_of_the_mean_size": 4.1, "mean_absolute_difference_in_changes_between_members_as_percent_of_their_mean_size": 6.2}}}]}